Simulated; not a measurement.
{"material": "amorphous HfO₂", "defect": "H in place of O", "method": "These results are calculated by density functional theory, in the hybrid HSE06 unless a key names another functional. The film is modelled by 6 periodic cells, with no surface, which were chosen from 12 for a low energy and a wide gap. First the learned potential PET-MAD-S 1.6 quenched them from the melt at about 70 K/ps, with springs to keep hot anions from pairing. r²SCAN then aged each by keeping whichever of over 100 local disturbances lowered it, and r²SCAN+rVV10 relaxed it to zero stress. Plain r²SCAN then relaxed its atoms once more. Each site is a random O atom of a cell. The film only relaxes about the defect, and isn't melted or annealed with it, so an impurity that was there during growth may be bonded otherwise. Our plane-wave PAW DFT code relaxed each charge at fixed volume and spin, first in r²SCAN (500 eV) from distorted starts and from the neighbouring charges' structures, and then in HSE06 (450 eV) from the best of those, at Γ. Spin–orbit coupling and zero-point motion are left out. Charged cells have Kumagai and Oba's correction, and vertical levels that of Gake et al., both in our own code, with the film's dielectric constants from perturbation theory in r²SCAN, at Γ in one to three of its cells.", "known_error": "In our tests, mostly on vacancies, H and main-group guests in oxides and nitrides, a site's thermodynamic level in HSE06 moved by 0.05 eV in VASP at the same structures (root mean square), by 0.2 in a cell four times as large, and by 0.2 with 60% more starts, which moved a mean of six sites by 0.1. Most hardly moved, and a few by 1 eV or more. Those starts moved HSE06's vertical levels by 0.4 eV, and formation energies in both HSE06 and r²SCAN by 0.2, apart from two sites in Si₃N₄. Where we compared them, HSE06's gaps of such cells lay from about 1.5 eV under measured ones (SiO₂ and AlN) to about 1 over (Nb₂O₅), so whether a level near an edge is in a real film's gap isn't settled.", "check_against_measurements": "In HSE06, eleven vertical levels in amorphous oxides were 0.9 eV from measured absorption, photoemission and detrapping energies (root mean square), which misses our bar of 0.6, though an absorption also has the attraction that these leave out. The error in a change was 1.2 eV, against 2.1 for predicting none. HSE06's thermodynamic levels in two silicate glasses failed against redox potentials in melts: under 80% of pairs were in order, and changes were worse than predicting none. A melt compensates each charge and these cells don't, and the errors follow the defect's charge, by about 1 eV for each unit.", "definitions": "A level is the Fermi level at which two relaxed charges are equal in energy, whatever barrier lies between them. A vertical level keeps the atoms of its first charge, and has no attraction between electron and hole. Each method's edges are its own highest filled and lowest empty levels of the same cell with nothing added. They can be tail states, and they and the film's own traps can lie on the miscoordinated atoms that a fast quench leaves. U is the level at which a charge gains an electron less that at which it loses one. It is given only at sites where every carrier is on or beside the defect, so its mean needn't be the difference of the mean levels. A carrier counts as spread if under about half of it lies in a sphere of 15 atoms' volume. So small a cell can't hold a shallow, hydrogen-like state. A state with no unpaired electron is spin-restricted. Each method has its own state of each charge, which is the lowest that it found, except that one with a spread carrier has to be 0.7 eV lower to count, and one with a carrier trapped elsewhere 0.5 eV. Charges that weren't tried can be lower, as the film itself can trap further carriers. A bond is any contact within 0.45 Å of the covalent radii's sum that no third atom bridges at over 80°. Formation energies have the Fermi level at the method's own valence edge, and exchange atoms with H₂ molecules and O₂ molecules. They leave out what the glass itself gained, where undoing the defect shows a gain. An atom's spin or share is that in its Voronoi cell.", "charges_tried": ["+1", "0", "−1"], "site": "3 of 6", "place_angstrom": [9.1, 3.02, 3.86], "bonds_of_the_O_that_was_there_in_r2scan": "Hf at 2.01, Hf at 2.02, Hf at 2.14 Å", "the_host_cells_atoms_by_number_of_bonds_in_r2scan": {"Hf": {"5": 1, "6": 13, "7": 21, "8": 1}, "O": {"2": 1, "3": 49, "4": 21, "5": 1}}, "structure_before_relaxing_made_from_the_r2scan_host": {"lattice_angstrom": [[10.938, -0.028, -0.03], [-0.025, 11.198, -0.152], [-0.032, -0.155, 10.97]], "positions_angstrom": {"Hf1": [6.68, 6.66, 3.52], "Hf2": [5.98, 1.16, 1.39], "Hf3": [10.53, 9.28, 6.73], "Hf4": [8.79, 0.35, 9.76], "Hf5": [5.12, 8.15, 1.07], "Hf6": [5.06, 5.29, 9.14], "Hf7": [2.03, 9.23, 1.51], "Hf8": [10.78, 1.2, 7.3], "Hf9": [0.88, 11.02, 4.26], "Hf10": [2.1, 4.07, 8.31], "Hf11": [7.64, 8.37, 9.2], "Hf12": [6.44, 10.15, 6.79], "Hf13": [2.28, 2.23, 1.56], "Hf14": [10.41, 8.07, 0.11], "Hf15": [1.04, 5.84, 5.53], "Hf16": [5.57, 2.1, 8.78], "Hf17": [10.15, 6.3, 8.27], "Hf18": [4.31, 5.18, 5.21], "Hf19": [4.87, 4.41, 1.29], "Hf20": [6.79, 6.37, 6.71], "Hf21": [10.22, 4.42, 2.96], "Hf22": [9.7, 7.99, 3.35], "Hf23": [2.2, 5.89, 10.92], "Hf24": [1.15, -0.02, 10.28], "Hf25": [4.48, 10.11, 9.85], "Hf26": [7.17, 3.62, 3.73], "Hf27": [3.73, 8.35, 4.34], "Hf28": [1.99, 2.65, 5.27], "Hf29": [8.8, 1.16, 4.87], "Hf30": [8.14, 5.59, 0.51], "Hf31": [3.17, 10.43, 6.83], "Hf32": [6.45, 10.24, 3.34], "Hf33": [9.12, 10.87, 1.59], "Hf34": [5.0, 1.33, 5.14], "Hf35": [8.44, 3.49, 8.12], "Hf36": [10.64, 3.07, 10.77], "O37": [4.13, 3.11, 4.81], "O38": [10.12, 0.3, 3.44], "O39": [2.72, 10.81, 8.86], "O40": [5.93, 8.7, 10.24], "O41": [3.45, 8.84, 10.97], "O42": [2.77, 8.72, 6.07], "O43": [6.44, 3.84, 8.11], "O44": [6.55, 6.6, 8.76], "O45": [6.88, 2.2, 5.1], "O46": [9.47, 10.98, 6.2], "O47": [2.85, 4.48, 1.15], "O48": [9.28, 4.02, 1.08], "O49": [10.67, 6.25, 3.95], "O50": [9.57, 6.83, 1.56], "O51": [7.49, 10.39, 8.51], "O52": [5.23, 0.78, 10.31], "O53": [7.72, 0.53, 11.42], "O54": [2.3, 9.81, 3.5], "O55": [0.19, 7.32, 6.65], "O56": [2.79, 6.46, 4.64], "O57": [10.61, 10.83, 8.56], "O58": [3.47, 7.97, 2.3], "O59": [5.57, 10.28, 1.34], "O60": [8.95, 9.64, -0.3], "O61": [5.37, 0.91, 7.2], "O62": [8.14, 7.46, 4.57], "O63": [7.1, 8.33, 7.02], "O64": [10.7, 9.17, 4.68], "O65": [1.09, 4.36, 10.06], "O66": [0.47, 6.8, 9.77], "O67": [8.19, 9.33, 2.62], "O68": [4.89, 10.07, 5.2], "O69": [5.29, 7.09, 5.11], "O70": [1.27, 7.32, 1.15], "O71": [0.41, 4.92, 7.39], "O72": [1.51, 1.97, 10.61], "O73": [8.54, 5.43, 7.22], "O74": [4.37, 6.29, 0.14], "O75": [7.69, 0.67, 2.88], "O76": [10.01, 2.09, 9.04], "O77": [4.01, 3.38, 8.98], "O78": [9.32, 4.5, 9.63], "O79": [0.77, 4.07, 4.46], "O80": [5.13, 5.16, 3.13], "O81": [9.46, 8.28, 8.15], "O82": [4.26, 2.41, 1.27], "O83": [7.54, 1.86, 9.11], "O84": [6.68, 6.8, 1.4], "O85": [0.9, 9.48, -0.3], "O86": [7.26, 10.9, 5.1], "O87": [6.61, 5.03, 5.09], "O88": [9.15, 2.34, 6.62], "O89": [2.61, 4.49, 6.27], "O90": [5.66, 8.41, 3.12], "O91": [1.95, 1.58, 3.46], "O92": [3.05, 0.81, 5.67], "O93": [2.23, 11.33, 0.97], "O94": [5.2, 0.71, 3.31], "O95": [0.23, 1.56, 5.35], "O96": [3.02, 5.78, 8.99], "O97": [1.09, 10.68, 6.47], "O98": [4.92, 5.58, 7.08], "O99": [10.31, 0.84, 0.31], "O100": [0.56, 3.38, 1.78], "O101": [10.72, 9.29, 1.93], "O102": [6.3, 4.62, -0.23], "O103": [8.11, 5.24, 2.87], "O104": [4.79, 9.66, 7.92], "O105": [6.48, 3.09, 1.97], "O106": [8.74, 6.89, 10.13], "O107": [1.59, 2.31, 7.4], "H108": [9.1, 3.02, 3.86]}}, "gap_in_hse06_ev": 5.76, "gap_in_r2scan_ev": 4.62, "levels": [{"charges": "+1/0", "above_valence_edge_in_hse06_ev": 4.65, "below_conduction_edge_in_hse06_ev": 1.11, "above_valence_edge_in_r2scan_ev": 3.78}, {"charges": "0/−1", "above_valence_edge_in_hse06_ev": 4.68, "below_conduction_edge_in_hse06_ev": 1.08, "above_valence_edge_in_r2scan_ev": 3.86}], "vertical_levels": [{"from_charge": "0", "to_charge": "+1", "above_valence_edge_in_hse06_ev": 3.23, "below_conduction_edge_in_hse06_ev": 2.53}, {"from_charge": "0", "to_charge": "−1", "above_valence_edge_in_hse06_ev": 5.41, "below_conduction_edge_in_hse06_ev": 0.35}, {"from_charge": "−1", "to_charge": "0", "above_valence_edge_in_hse06_ev": 3.9, "below_conduction_edge_in_hse06_ev": 1.86}], "u_by_charge_in_hse06_ev": {"0": 0.03}, "states_in_hse06": [{"charge": "+1", "unpaired_electrons": 0, "lowest_of_the_charges_tried_at_fermi_levels": "below 4.65 eV", "formation_energy_in_hse06_ev": 1.51, "formation_energy_in_r2scan_ev": 2.48, "correction_included_in_hse06_ev": 0.02, "bonds_of_the_added_H": "Hf at 2.03, Hf at 2.15, Hf at 2.40 Å", "unpaired_electrons_tried_in_either_method": [0], "starts": {"HSE06": 1, "r²SCAN": 7}, "largest_force_ev_per_angstrom": 0.033, "relaxed_positions_of_atoms_that_moved_over_0.15_angstrom": {"Hf21": [10.26, 4.72, 2.84], "Hf30": [8.12, 5.54, 0.33], "O49": [10.83, 6.42, 3.91], "O50": [9.63, 6.64, 1.61], "O79": [0.64, 4.15, 4.47], "O80": [5.24, 5.07, 3.18], "O84": [6.72, 6.66, 1.45], "O103": [8.27, 5.13, 3.25], "H108": [9.01, 2.91, 3.8]}}, {"charge": "0", "unpaired_electrons": 1, "carriers": "on or beside the defect", "lowest_of_the_charges_tried_at_fermi_levels": "above 4.65 eV and below 4.68 eV", "formation_energy_in_hse06_ev": 6.16, "formation_energy_in_r2scan_ev": 6.27, "bonds_of_the_added_H": "Hf at 1.90, Hf at 2.06 Å", "atoms_with_most_spin": [{"atom": "Hf21", "spin": 0.36, "from_the_added_atom_angstrom": 2.5, "bonds": "O at 2.08, O at 2.10, O at 2.14, O at 2.17, O at 2.28, O at 2.41 Å"}, {"atom": "H108", "spin": 0.17}, {"atom": "Hf26", "spin": 0.17, "from_the_added_atom_angstrom": 1.9, "bonds": "H at 1.90, O at 1.95, O at 2.04, O at 2.06, O at 2.06 Å"}], "unpaired_electrons_tried_in_either_method": [1], "starts": {"HSE06": 1, "r²SCAN": 11}, "largest_force_ev_per_angstrom": 0.035, "relaxed_positions_of_atoms_that_moved_over_0.15_angstrom": {"Hf21": [10.33, 4.72, 2.78], "Hf26": [7.48, 3.57, 3.74], "O49": [10.73, 6.39, 3.99], "O50": [9.67, 6.72, 1.6], "O80": [4.97, 5.33, 3.1], "O105": [6.47, 3.12, 2.13], "H108": [9.19, 2.77, 3.91]}}, {"charge": "−1", "unpaired_electrons": 0, "carriers": "on or beside the defect", "lowest_of_the_charges_tried_at_fermi_levels": "above 4.68 eV", "formation_energy_in_hse06_ev": 10.83, "formation_energy_in_r2scan_ev": 10.13, "correction_included_in_hse06_ev": 0.14, "bonds_of_the_added_H": "Hf at 1.87, Hf at 1.93 Å", "other_minima": [{"uncorrected_energy_over_this_in_hse06_ev": 0.55, "unpaired_electrons": 2}], "unpaired_electrons_tried_in_either_method": [0, 2], "starts": {"HSE06": 2, "r²SCAN": 13}, "largest_force_ev_per_angstrom": 0.009, "relaxed_positions_of_atoms_that_moved_over_0.15_angstrom": {"Hf21": [10.32, 4.69, 2.78], "Hf26": [7.63, 3.6, 3.74], "Hf29": [8.74, 1.02, 4.94], "O80": [4.94, 5.37, 3.09], "O86": [7.29, 10.75, 5.09], "O103": [8.04, 5.34, 2.69], "O105": [6.52, 3.13, 2.15], "H108": [9.2, 2.6, 3.94]}}]}